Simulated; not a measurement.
{"formula": "Mg(BF4)2", "space_group": "C2/m", "property": "effective masses", "method": {"name": "r²SCAN+rVV10 without spin–orbit coupling or phonons, as the bare bands' conductivity masses, averaged over each edge's carriers at 300 K", "program": "The DFT code and BoltzTraP2 26.3.1", "known_error": "We have no test on bands as narrow as its holes', whose masses depend strongly on the functional, and whose real carriers often hop as small polarons, while in our tests the electrons' masses of 12 semiconductors were 8% off HSE06's."}, "notes": ["A carrier's mass is the harmonic mean over directions.", "The distance to the next band is the least at one k-point, among the states within 0.1 eV of the edge.", "A density-of-states mass gives the effective density of states at 300 K, and can lie under the conductivity mass where a band isn't parabolic.", "The remaining notes are on the crystal's structure and ground state.", "The gap of a halide in r²SCAN+rVV10 is typically 25 to 35% too narrow, by our tests."], "values": {"electron_mass_mₑ": 0.64, "electron_masses_by_direction_mₑ": {"at 11° from c": 0.6, "at 11° from the normal to the bc plane": 0.64, "along b": 0.67}, "electron_density_of_states_mass_mₑ": 0.63, "effective_density_of_conduction_states_at_300_K_per_cm3": 1.3e+19, "conduction_bottom_at": "Γ", "distance_to_the_next_conduction_band_eV": 4.01, "hole_mass_mₑ": 15, "hole_masses_by_direction_mₑ": {"at 2° from the normal to the bc plane": 10, "along b": 14, "at 2° from c": 29}, "hole_density_of_states_mass_mₑ": 12, "effective_density_of_valence_states_at_300_K_per_cm3": 1.1e+21, "valence_top_at": "Γ", "distance_to_the_next_valence_band_eV": 0.02}, "structure": {"cell": {"a": 9.257, "b": 5.852, "c": 4.64, "beta": 100.54}, "sites": [["Mg", "2a", 0, 0, 0], ["B", "4i", 0.1965, 0, 0.6639], ["F", "4i", 0.1537, 0, 0.3534], ["F", "4i", 0.3435, 0, 0.7425], ["F", "8j", 0.1273, 0.1894, 0.7775]], "relaxed_in": "r²SCAN+rVV10", "starting_structure": "a calculated one from the Alexandria database"}, "ground_state": {"method": "r²SCAN+rVV10", "program": "dft", "energy_above_hull_meV_per_atom": 62, "magnetic_order": "none"}, "notes_on_the_results": {"notes": ["The remaining notes are on the crystal's structure and ground state.", "The crystal lies 62 meV per atom above another structure of this formula, one built by analogy with a form of BaB₂F₈, in space group P-3m1."]}, "run_times": {"this_property": ["r²SCAN+rVV10 single point with band energies, 5 runs (11 atoms, 72 k-points): from 7 s (bands at 129 k-points) to 13 s (bands at 320 k-points) on 16 vCPUs (AMD EPYC), summing to 44 s.", "BoltzTraP2, band interpolation and Boltzmann transport (11 atoms, 5 bands, 396 irreducible k-points): 8 s on 4 vCPUs (Intel Xeon).", "Together these used 12 vCPU-minutes."]}}